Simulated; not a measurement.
{"reaction": "ReCp(CO)2(PF3) → ReCp(CO)(PF3) + CO", "what": "Loss of CO from dicarbonyl(cyclopentadienyl)(trifluorophosphine)rhenium as a neutral molecule, in the gas", "ligands": {"Cp": "cyclopentadienyl", "CO": "carbonyl", "PF3": "trifluorophosphine"}, "about": "Each species is calculated as one uncharged molecule in vacuum, in its lowest form found, whatever its form in a real solid, liquid or vapour. Molecules are chosen to fill series, and some have never been made.", "series": ["Loss of CO from ReCp(CO)2Z (Z neutral) as a neutral molecule, in the gas"], "method": {"program": "The DFT code, in Gaussian basis sets, with all electrons and scalar relativity (X2C).", "structures": "Shapes, conformers and spins were searched with the learned potential OrbMol-v2. The lowest few of each spin were then relaxed in PBE0-D3(BJ), which also gave the harmonic vibrations. That used x2c-TZVPPall on C and H, and the energies' basis on other atoms.", "energies": "Single points on those structures, each with a search for lower electronic states, in x2c-TZVPPall (quadruple zeta from K on) with added diffuse functions, and with no counterpoise correction. Open shells are unrestricted, and so is a singlet where that lowers it. Each species has the spin that is lowest in ωB97M-V, which is the main method. ωB97M(2) is a double hybrid. Its second-order term can fail badly for a partly filled d shell, above all in the first row.", "CCSD(T)": "On restricted Hartree–Fock orbitals, in x2c-TZVPPall, plus MP2's change on going to x2c-QZVPPall with added diffuse functions. Hf to Hg instead have cc-pwCVTZ-PP and cc-pwCVQZ-PP, with core potentials. The valence is correlated, with any shells just under it, and the rest is frozen. It isn't extrapolated to a complete basis.", "thermal_terms": "An ideal gas at 1 bar, of rigid rotors with PBE0-D3(BJ)'s unscaled harmonic vibrations. The entropy of modes under about 100 cm⁻¹ is damped by Grimme's formula. Only one conformer counts, so entropies and free energies of floppy molecules are rough. All the methods share these terms, and the spin–orbit shift.", "charges_and_bond_orders": "Intrinsic charges and spin populations come from the DFT code's own form of intrinsic atomic orbitals, and bond orders are Wiberg–Mayer indices in similar orbitals.", "spin_orbit_coupling": "Its shift is that of self-consistent two-component PBE0, in a triple-zeta basis with spin–orbit core potentials on heavy atoms. A light degenerate radical has its first-order lowering instead, and a free F, Cl or Br atom has its hydride's shift plus that lowering (an atom's from the DFT code's built-in PBE atom)."}, "check_against_measurements": "This reaction counts as unchecked, as the check had too few cases like it. On 25 measured binding enthalpies of neutral ligands (mostly CO on transition metals, and amines and ethers on group 13), ωB97M-V is off by a mean of 13 kJ/mol (12%), and misses the marks that were set beforehand.", "check_of_the_search": "Of 139 random reactions that were searched again, with 2.5 times the effort and other random starts, 0 of 263 species and 2 of 32 saddles came out over 4 kJ/mol lower. The largest fall in a barrier was 41 kJ/mol (13%). The reaction enthalpies moved by a mean of 0.1 kJ/mol (0.04%). That leaves out 1 whose repeat hadn't ended.", "products_less_reactants": {"enthalpy_at_298_K_kJ_per_mol": {"ωB97M-V": 279.2, "PBE0-D3(BJ)": 310.3, "r²SCAN-D4": 317.5, "ωB97M(2)": 295.0, "CCSD(T)": 282.6}, "agreement": "The 5 values agree on its sign. They span 38 kJ/mol, or 14% of ωB97M-V's.", "its_parts_kJ_per_mol": {"ωB97M-V electronic energy": 292.2, "spin–orbit shift": -4.8, "PBE0-D3(BJ) zero-point energy": -11.1, "heating to 298 K": 2.9}, "PBE0-D3(BJ)_entropy_at_298_K_J_per_mol_K": 158, "ωB97M-V_Gibbs_energy_at_1_bar_kJ_per_mol": {"298 K": 232, "500 K": 199, "700 K": 166}, "D3(BJ)_dispersion's_part_of_PBE0's_value_kJ_per_mol": 10.8}, "the_broken_bond_in_PBE0-D3(BJ)": {"ligand": "CO", "distances_Å": {"Re–C": 1.906}, "bond_order": 1.17, "relaxed_force_constant_N_per_m": 398, "ligand's_intrinsic_charge_e": -0.12, "ligand's_Bader_charge_e": -0.32, "electronic_energy_to_part_the_unrelaxed_fragments_kJ_per_mol": 349, "their_relaxation_afterwards_kJ_per_mol": {"the rest": -22, "the ligand": -4}}, "ceilings_on_the_rate": {"method": "A rough ceiling, as no path was searched: the equilibrium constant, times the rate at which the two products would rejoin if every collision of hard spheres 5 Å across did so, and at most kT/h. A barrier to rejoining, a change of spin or the need to line up makes the real rate lower, perhaps by powers of ten. It's the forward rate alone, in the high-pressure limit, so a small molecule at a reactor's pressure can be far slower, and a surface far faster. The rates aren't checked against measurements, and an error of 10 kJ/mol changes one 8-fold at 300 °C. The methods share their entropies, whose error can be tenfold too, and isn't in the spread.", "200 °C": {"log10_of_the_rate_per_s": {"ωB97M-V": -12.6, "PBE0-D3(BJ)": -16.0, "r²SCAN-D4": -16.8, "ωB97M(2)": -14.3, "CCSD(T)": -12.9}, "spread_across_methods_in_powers_of_ten": 4.2, "in_ωB97M-V": {"set_by": "the products' parting", "ΔH_kJ_per_mol": 279, "log10_of_the_prefactor_of_exp(−ΔH/RT)_per_s": 18.2}}, "300 °C": {"log10_of_the_rate_per_s": {"ωB97M-V": -7.2, "PBE0-D3(BJ)": -10.0, "r²SCAN-D4": -10.7, "ωB97M(2)": -8.6, "CCSD(T)": -7.5}, "spread_across_methods_in_powers_of_ten": 3.5, "in_ωB97M-V": {"set_by": "the products' parting", "ΔH_kJ_per_mol": 278, "log10_of_the_prefactor_of_exp(−ΔH/RT)_per_s": 18.1}}, "400 °C": {"log10_of_the_rate_per_s": {"ωB97M-V": -3.4, "PBE0-D3(BJ)": -5.8, "r²SCAN-D4": -6.4, "ωB97M(2)": -4.6, "CCSD(T)": -3.7}, "spread_across_methods_in_powers_of_ten": 3.0, "in_ωB97M-V": {"set_by": "the products' parting", "ΔH_kJ_per_mol": 277, "log10_of_the_prefactor_of_exp(−ΔH/RT)_per_s": 18.1}}}, "species": [{"species": "ReCp(CO)2(PF3)", "name": "dicarbonyl(cyclopentadienyl)(trifluorophosphine)rhenium", "formula": "C7H5F3O2PRe", "spin": "singlet", "spins_tried": ["singlet", "triplet", "quintet"], "starts_relaxed": {"by the learned potential": 38, "by DFT, until clearly higher": 6}, "in_PBE0-D3(BJ)": {"bonds_to_the_centre": [{"ligand": "Cp", "count": 1, "binds": "by 5 of its 5 possible donor atoms", "distances_Å": {"Re–C": [2.293, 2.293, 2.294, 2.302, 2.302]}, "sum_of_those_bonds'_orders": 1.24, "ligand's_intrinsic_charge_e": -0.26}, {"ligand": "CO", "count": 2, "distances_Å": {"Re–C": 1.906}, "bond_order": 1.17, "relaxed_force_constant_N_per_m": 398, "ligand's_intrinsic_charge_e": -0.12}, {"ligand": "PF3", "count": 1, "distances_Å": {"Re–P": 2.209}, "bond_order": 0.95, "relaxed_force_constant_N_per_m": 317, "ligand's_intrinsic_charge_e": 0.14}], "angles_degrees": {"C–Re–C": [89], "C–Re–Cp": [126], "C–Re–P": [89], "Cp–Re–P": [127]}, "centre's_charge_e": {"intrinsic": 0.36, "Bader": 1.02}, "dipole_moment_D": 4.86, "highest_filled_level_eV": -6.89, "orbital_gap_eV": 6.25, "zero_point_energy_kJ_per_mol": 298.3, "entropy_at_298_K_J_per_mol_K": 496, "strongest_harmonic_infrared_bands_[cm⁻¹,km/mol]": [[529, 85], [883, 323], [894, 316], [2042, 1147], [2096, 868]], "atoms_Å": "Re 0.000 0.000 0.000; C 0.501 2.024 0.976; C 0.243 1.079 2.019; C -1.102 0.660 1.899; C -1.689 1.334 0.790; C -0.688 2.176 0.226; H 1.431 2.542 0.805; H 0.945 0.758 2.772; H -1.600 -0.052 2.539; H -2.711 1.249 0.460; H -0.816 2.821 -0.629; C -0.646 -1.792 0.072; O -1.074 -2.854 0.159; C -0.206 -0.027 -1.894; O -0.359 0.012 -3.032; F 2.334 -2.006 -1.194; P 2.046 -0.793 -0.256; F 2.831 -1.312 0.998; F 3.182 0.147 -0.788"}}, {"species": "ReCp(CO)(PF3)", "name": "carbonyl(cyclopentadienyl)(trifluorophosphine)rhenium", "formula": "C6H5F3OPRe", "spin": "singlet", "spins_tried": ["singlet", "triplet", "quintet"], "electronic_energies_of_other_low_spins_over_this_one_kJ_per_mol": {"triplet": {"ωB97M-V": 30.1, "PBE0-D3(BJ)": 29.1, "r²SCAN-D4": 24.8, "ωB97M(2)": 46.0}}, "starts_relaxed": {"by the learned potential": 58, "by DFT, until clearly higher": 8}, "in_PBE0-D3(BJ)": {"bonds_to_the_centre": [{"ligand": "Cp", "count": 1, "binds": "by 5 of its 5 possible donor atoms", "distances_Å": {"Re–C": [2.172, 2.176, 2.266, 2.279, 2.288]}, "sum_of_those_bonds'_orders": 1.81, "ligand's_intrinsic_charge_e": -0.22}, {"ligand": "CO", "count": 1, "distances_Å": {"Re–C": 1.898}, "bond_order": 1.26, "relaxed_force_constant_N_per_m": 389, "ligand's_intrinsic_charge_e": -0.18}, {"ligand": "PF3", "count": 1, "distances_Å": {"Re–P": 2.199}, "bond_order": 1.05, "relaxed_force_constant_N_per_m": 311, "ligand's_intrinsic_charge_e": 0.07}], "angles_degrees": {"C–Re–Cp": [124], "C–Re–P": [91], "Cp–Re–P": [124]}, "centre's_charge_e": {"intrinsic": 0.33, "Bader": 0.86}, "dipole_moment_D": 4.48, "highest_filled_level_eV": -6.23, "orbital_gap_eV": 3.38, "zero_point_energy_kJ_per_mol": 273.8, "entropy_at_298_K_J_per_mol_K": 457, "strongest_harmonic_infrared_bands_[cm⁻¹,km/mol]": [[534, 106], [848, 188], [859, 124], [879, 473], [2037, 1153]], "atoms_Å": "Re 0.000 0.000 0.000; C 0.581 0.038 2.096; C 0.297 1.370 1.659; C -1.100 1.450 1.349; C -1.650 0.160 1.578; C -0.646 -0.706 2.068; H 1.530 -0.316 2.463; H 1.006 2.182 1.620; H -1.637 2.325 1.023; H -2.676 -0.121 1.390; H -0.776 -1.734 2.363; C 0.831 1.201 -1.212; O 1.368 1.999 -1.848; F 1.896 -2.531 0.687; P 1.475 -1.560 -0.477; F 1.261 -2.672 -1.574; F 2.929 -1.172 -0.913"}}, {"species": "CO", "name": "carbon monoxide", "formula": "CO", "smiles": "[C-]#[O+]", "spin": "singlet"}], "run_times": ["search over shapes, conformers and spins, with the learned potential OrbMol-v2, 3 runs (2 to 19 atoms): 11 to 240 s each on 4 vCPUs (AMD EPYC, Intel Xeon).", "PBE0-D3(BJ) relaxations and vibrations, in the DFT code (19 atoms): 1,107 s on 16 vCPUs (AMD EPYC).", "single points in four functionals, with PBE0's charges and bond orders, in the DFT code (19 atoms): 207 s on 16 vCPUs (AMD EPYC).", "PBE0-D3(BJ) relaxations and vibrations, in the DFT code (17 atoms): 6,566 s on 8 vCPUs (AMD EPYC).", "single points in four functionals, with PBE0's charges and bond orders, in the DFT code, 2 runs (17 atoms): 612 to 1,384 s each on 8 vCPUs (AMD EPYC).", "PBE0-D3(BJ) relaxations and vibrations, in the DFT code (2 atoms): 6 s on 4 vCPUs (AMD EPYC).", "single points in four functionals, with PBE0's charges and bond orders, in the DFT code (2 atoms): 9 s on 4 vCPUs (AMD EPYC).", "PBE0 single points without and with spin–orbit coupling, in the DFT code, 2 runs (17 to 19 atoms): 61 to 67 s each on 8 vCPUs (AMD EPYC).", "CCSD(T) in a triple-zeta basis, and MP2 in a quadruple-zeta one, in the DFT code, 2 runs (17 to 19 atoms): 35 to 51 s each on one H200.", "PBE0 single points without and with spin–orbit coupling, in the DFT code (2 atoms): 3 s on 4 vCPUs (AMD EPYC).", "CCSD(T) in a triple-zeta basis, and MP2 in a quadruple-zeta one, in the DFT code (2 atoms): 3 s on 4 vCPUs (AMD EPYC).", "PBE0-D3(BJ) single points of the two unrelaxed fragments, in the DFT code (17 atoms): 144 s on 8 vCPUs (AMD EPYC)."]}